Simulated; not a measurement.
{"title": "Selective deposition: binding and first reactions of Ru(EtCp)(NC₄H₄) [(ethylcyclopentadienyl)(pyrrolyl)ruthenium] on amorphous WO₃ with 4.1 OH per nm² (a model of tungsten's native oxide)", "notation": "A star marks what is bound to the surface. EtCp is ethylcyclopentadienyl and NC₄H₄ is pyrrolyl.", "series": [{"series": "Selective deposition: Ru(EtCp)(NC₄H₄) [(ethylcyclopentadienyl)(pyrrolyl)ruthenium] on each surface", "what_changes": "the surface"}, {"series": "Selective deposition: each precursor on amorphous WO₃ with 4.1 OH per nm² (a model of tungsten's native oxide)", "what_changes": "the precursor"}], "method": {"slab": "The slab is a free film of fixed area, which a learned potential quenched from the melt, gave three split water molecules on top, and annealed. r²SCAN+rVV10 then relaxed it, and found no lower form in three anneals of 2 ps from 700 K. Its lower part is held, and its back is bare. For this record DFT relaxed all but the 41 held atoms of the slab's 105 (W₂₄H₆O₇₅), in a periodic cell of 13.00 by 13.00 Å at 120° (1.46 nm²) that is 32.5 Å high.", "dft": "Plane-wave PAW DFT, with a cutoff of 540 eV (around which the plane waves fade out), the Γ point alone, Gaussian smearing of 0.01 eV and a dipole correction. Each gas is one molecule in a box, at the same cutoff. Structures were converged on r²SCAN+rVV10's own forces, to 0.03 eV/Å unless a doubt says otherwise, by our optimiser, in which a learned potential only chooses the next point. Each energy is then a single point with a search for lower electronic states, magnetic ones included. The values in HSE06-D3(BJ), optB88-vdW, rev-vdW-DF2 and ωB97M-V are such single points on r²SCAN+rVV10's structures, and not those methods' own minima or saddles. ωB97M-V was run only where r²SCAN+rVV10 gives the slab a gap of over 1.2 eV in all the states concerned.", "search_for_poses": "Poses of the whole molecule were proposed by the learned potential PET-MAD-S 1.6.0 and another learned potential, from 240 starts and by brief heating. DFT relaxed 7 of the lowest. The bound state is the lowest that stayed whole, of those and of the reactions' own starts, and a lower one may exist.", "search_for_reactions": "The sorts of reaction were chosen by rule, from the molecule's groups and the face's sites. Each was searched with the potential PET-MAD (PET-MAD-S 1.6, learned from r²SCAN without spin), with D3(BJ) added, from many docked starts at a few sites of each kind and from the lowest poses, by climbing from half-made bonds and by driving them. A second search with a learned potential proposed further paths. DFT followed the likeliest paths of the likeliest sorts, going by their tops and by how firmly their products are held. A product is its own path's, and a lower one may lie at another site. A saddle has a negative curvature in DFT, and was followed down on both sides. No barrier was searched for between the gas, the bound state and a path's own start, unless its outcome or doubts say so. A lower path, or another reaction altogether, may exist.", "warnings": "The optimiser's points go through the program's interface for dynamics, which can warn of a trajectory's energy whenever the search jumps to an unrelated structure. A real change of electronic state at a given structure shows against its single point, and is then listed as a doubt.", "states": "All of these are r²SCAN+rVV10's, unless a key names another method. An atom's number is its place in the cell, and a bonded neighbour is any atom within about 1.3 times the sum of the covalent radii, which at a saddle can be a mere contact. Energies count from the surface before the step, with any arriving gas far away. An imaginary wavenumber is from DFT's curvature along a direction that the optimiser's model gave, so its size is a lower limit. A slab's gap and edges are those of the whole thin slab at its k-points, surface states and underside included, so they aren't the material's own. Where a molecule has no bound empty level, its LUMO is a state of its box. The dipole is the whole cell's, and is positive where its positive end is on top. Lists of vibrations hold the other atoms still, and so can give a smaller imaginary one. Positions are those of the molecule and the atoms that hold it, with the vacuum along +z."}, "known_errors": ["This method's transition states missed our check against measurements: r²SCAN+rVV10 put 18 of 19, mostly of small molecules on silicon and metals, lower against the gas than experiments do, and was off by 0.38 eV on average (76% of their mean size, or 3.7 decades in a rate at 250 °C), and rev-vdW-DF2 by 0.30 eV (59%). A second check judged r²SCAN+rVV10's mean errors by pass marks that we fixed beforehand. Its measurements are mostly of small molecules, and its desorptions mostly of weakly bound ones, near 200 K. The 55 free-energy barriers to desorption from metals were 22% off, mostly too high, which passes, but is no better than guessing one value for all (rev-vdW-DF2 was 30% off, mostly too low, and misses). Without Au and Ag r²SCAN+rVV10's error is 32%, which would miss. The 31 on bare oxides and graphite were 18% off, which passes (rev-vdW-DF2 was 29% off, and misses). The 20 prefactors of desorption were 1.5 decades off, mostly too high, which only just passes, but is no better than guessing one value for all. The 16 free-energy barriers to a first reaction on metals were 26% off, mostly too low, which misses (rev-vdW-DF2 was 26% off, mostly too low, and misses). The 14 free-energy barriers to a layer's decomposition on metals were 51% off, mostly too high, which misses, and is no better than guessing one value for all (rev-vdW-DF2 was 50% off, and misses). The worst was four times too high, in a perfect layer that left its fragments no free site, and 3 more layers gave no value. The 10 chances that a precursor reacts at a collision were 4.2 decades off, too high in 8, which misses, and is no better than guessing one value for all (rev-vdW-DF2 was 4.0 decades off, too high in 8, and misses). About half of those references are our estimates from the dose that saturates a face, whereas the calculation is for its best site. The 12 chances that H₂ or CH₄ reacts at a collision with a metal were 1.6 decades off, too high in 12, which passes (rev-vdW-DF2 was 1.0 decades off, too high in 10, and passes). The 43 full layers' densities were 27% off, which misses. On metals the outcome was right for 42 of 43 molecules that react on heating, and 18 of 27 that leave whole, which misses. Another 5 of its slowest cases hadn't ended. No rate was checked for a precursor of Mo, Ru or Hf, on a native oxide, or for any precursor on a layer.", "In r²SCAN+rVV10, 39 bound states moved by 0.02 eV on average (1% of the binding), and by 0.2 eV at most. The tops of 34 fastest reactions moved by 0.11 eV (11% of the barrier): four were lower by 0.1 to 0.5 eV, and three were higher, the worst by 0.8 and 1.2 eV. Once a slower reaction's top fell by 0.5 eV, which made it the fastest. Both searches share their potentials and their rules for sites, so they can miss the same path.", "Outside the rates, energies are electronic ones, extrapolated to no smearing, with no zero-point, thermal or entropy terms and no spin–orbit coupling. They hold for this slab and coverage, and the slab's size wasn't varied for this case.", "The face is one ideal slab, without steps, defects or impurities other than any that its description names, and it carries one such molecule in each cell.", "These are calculated steps on ideal slabs, and no forecast of whether or where a film grows, even where the methods agree. A rule that we built on such steps called 22 of 50 published cases of selective deposition rightly (44%), where always saying “no selectivity” gets 25."], "doubts": ["This is one patch of 1.5 nm² of one glass, whose sites differ from each other and from other patches'. All of its W is W(VI), where a real native oxide has lower oxides and the metal beneath it, which can take or give electrons.", "Some of these results are doubtful; see the notes after them."], "binding": {"value": {"quantity": "adsorption energy, which is negative where it binds. With its sign turned it's the barrier to desorption, if none lies in the way of adsorption", "eV": {"r²SCAN+rVV10": -1.53, "HSE06-D3(BJ)": -1.6, "optB88-vdW": -1.62, "rev-vdW-DF2": -1.33}, "agreement": "The slab's 4 methods with dispersion agree on the sign, and span 0.29 eV, or 19% of r²SCAN+rVV10's value."}, "relaxed_poses_above_the_lowest_in_r²SCAN+rVV10_eV": "0.00 (it reacted), 0.01 (it reacted), 0.03, 0.04, 0.83, 0.87, 0.89. These are the relaxations' own energies, before any search for a lower magnetic state.", "held_by": "1 bond between its N and the face's W", "shortest_distances_Å": {"its N to the face's W": 2.28}, "states": {"the surface alone": {"bonded_neighbours_Å": {"W29": "O74 1.69, O63 1.78, O26 1.82, O18 1.84"}, "bader_charges_e": {"W29": 2.98}, "gap_eV": {"r²SCAN+rVV10": 2.83, "HSE06-D3(BJ)": 3.83}, "band_edges_from_the_vacuum_eV": {"r²SCAN+rVV10": {"highest_filled": -8.19, "lowest_empty": -5.36}, "HSE06-D3(BJ)": {"highest_filled": -8.97, "lowest_empty": -5.14}}, "dipole_e_Å": 0.36}, "the free molecule": {"bonded_neighbours_Å": {"Ru106": "9 C at 2.16 to 2.20, N123 2.19", "N123": "C127 1.38, C124 1.38, Ru106 2.19", "C124": "H128 1.08, N123 1.38, C125 1.42, Ru106 2.16"}, "bader_charges_e": {"Ru106": 0.7, "N123": -1.08, "C124": 0.32}, "homo_lumo_gap_eV": {"r²SCAN+rVV10": 4.0, "HSE06-D3(BJ)": 5.22}}, "the bound molecule": {"bonded_neighbours_Å": {"W29": "O74 1.70, O63 1.82, O18 1.84, O26 1.87, N123 2.28", "Ru106": "9 C at 2.16 to 2.21, N123 2.17", "N123": "C127 1.39, C124 1.39, Ru106 2.17, W29 2.28", "C124": "H128 1.08, N123 1.39, C125 1.42, Ru106 2.17"}, "bader_charges_e": {"W29": 3.02, "Ru106": 0.72, "N123": -1.23, "C124": 0.31, "sum over the atoms from the gas": 0.17}, "gap_eV": {"r²SCAN+rVV10": 0.81, "HSE06-D3(BJ)": 1.8}, "dipole_e_Å": 1.16}}, "vibrations": {"method": "r²SCAN+rVV10, harmonic, with imaginary wavenumbers written as negative", "moving_atoms": "C11H13NRu", "zero_point_energy_less_the_reactants_eV": 0.06, "wavenumbers_per_cm": [3267, 3252, 3244, 3237, 3235, 3231, 3217, 3209, 3115, 3103, 3036, 3033, 2989, 1502, 1496, 1486, 1467, 1435, 1428, 1418, 1404, 1400, 1390, 1381, 1337, 1288, 1287, 1253, 1223, 1218, 1137, 1092, 1083, 1080, 1071, 1058, 1045, 1043, 1033, 993, 923, 908, 903, 896, 880, 871, 858, 849, 838, 836, 826, 812, 786, 640, 638, 614, 602, 589, 474, 446, 432, 406, 391, 373, 336, 268, 231, 221, 200, 180, 131, 111, 76, 69, 56, 51, 40, 21]}, "positions_Å": "O18 -6.34 10.38 16.11; O26 -3.52 10.68 14.59; W29 -4.64 9.76 15.76; O63 -4.88 8.32 14.66; O74 -3.99 8.91 17.08; Ru106 -2.43 11.59 18.46; C107 -1.04 11.42 20.10; C108 -1.66 10.14 19.93; C109 -2.45 9.41 20.97; C110 -3.43 8.39 20.41; C111 -1.34 9.70 18.61; C112 -0.52 10.69 17.98; C113 -0.33 11.75 18.91; H114 -1.10 12.03 20.99; H115 -2.98 10.14 21.58; H116 -1.74 8.91 21.64; H117 -4.00 7.92 21.21; H118 -2.91 7.59 19.87; H119 -4.13 8.85 19.71; H120 -1.70 8.80 18.14; H121 -0.13 10.63 16.97; H122 0.23 12.66 18.74; N123 -4.08 11.56 17.06; C124 -4.59 11.69 18.34; C125 -4.14 12.92 18.90; C126 -3.32 13.54 17.92; C127 -3.29 12.67 16.80; H128 -5.28 10.97 18.74; H129 -4.39 13.30 19.88; H130 -2.80 14.48 18.00; H131 -2.80 12.80 15.85"}, "notes_on_the_binding": ["HSE06-D3(BJ)'s values are less sure, since the program warned of the surface alone and the bound molecule (dispersion reference change)."], "reactions": [{"sort": "exchange of its NC₄H₄ with the face's O–H", "equation": "O–H* + Ru(EtCp)(NC₄H₄) → O–Ru(EtCp)* + pyrrole", "reacting_bonds": {"where_the_path's_search_began": "at an OH bonded to one W, with that group's own hydrogen", "bonds_to_form": ["H102–N123", "Ru106–O56"], "bonds_to_break": ["O56–H102"], "bonds_free_to_break_or_stay": ["Ru106–N123", "Ru106–C124", "Ru106–C125", "Ru106–C126", "Ru106–C127"]}, "outcome": "One saddle was found on the path. At the path's start a proton had already moved. Driven back in DFT, that met no clear barrier.", "values": [{"quantity": "barrier, from the bound molecule to the highest saddle", "eV": {"r²SCAN+rVV10": 0.54, "HSE06-D3(BJ)": 0.51, "optB88-vdW": 0.4, "rev-vdW-DF2": 0.46}, "agreement": "The slab's 4 methods with dispersion span 0.14 eV, or 26% of r²SCAN+rVV10's value."}, {"quantity": "energy of the highest saddle, from the reactants apart", "eV": {"r²SCAN+rVV10": -0.99, "HSE06-D3(BJ)": -1.09, "optB88-vdW": -1.22, "rev-vdW-DF2": -0.87}, "agreement": "The slab's 4 methods with dispersion agree on the sign, and span 0.35 eV, or 35% of r²SCAN+rVV10's value."}, {"quantity": "reaction energy with all the products on the surface, from the reactants apart", "eV": {"r²SCAN+rVV10": -1.14, "HSE06-D3(BJ)": -1.18, "optB88-vdW": -1.4, "rev-vdW-DF2": -1.03}, "agreement": "The slab's 4 methods with dispersion agree on the sign, and span 0.37 eV, or 32% of r²SCAN+rVV10's value."}, {"quantity": "reaction energy with the by-product in the gas, from the reactants apart"}, {"quantity": "desorption energy of the by-product, which includes the surface's relaxation afterwards, with no barrier searched for", "eV": {"r²SCAN+rVV10": 0.9, "HSE06-D3(BJ)": 0.84, "optB88-vdW": 0.92, "rev-vdW-DF2": 0.81}, "agreement": "The slab's 4 methods with dispersion agree on the sign, and span 0.11 eV, or 12% of r²SCAN+rVV10's value."}], "notes": ["HSE06-D3(BJ)'s values are less sure, since the program warned of the surface before the step, the path's start, the saddle, the path's end and the surface after the step (dispersion reference change)."], "states": [{"state": "the path's start", "is": "a minimum", "energy_eV": -1.44, "lengths_Å": {"H102–N123": 1.03, "Ru106–O56": 3.28, "O56–H102": 2.35, "Ru106–N123": 2.17, "Ru106–C124": 2.18, "Ru106–C125": 2.21, "Ru106–C126": 2.21, "Ru106–C127": 2.18}, "bonded_neighbours_Å": {"O56": "W73 1.72", "H102": "N123 1.03", "Ru106": "9 C at 2.15 to 2.21, N123 2.17", "N123": "H102 1.03, C127 1.39, C124 1.39, Ru106 2.17", "C124": "H128 1.08, N123 1.39, C125 1.41, Ru106 2.18", "C125": "H129 1.08, C124 1.41, C126 1.43, Ru106 2.21", "C126": "H130 1.08, C127 1.41, C125 1.43, Ru106 2.21", "C127": "H131 1.08, N123 1.39, C126 1.41, Ru106 2.18"}, "bader_charges_e": {"O56": -0.92, "H102": 0.55, "Ru106": 0.72, "N123": -1.26, "C124": 0.32, "C125": -0.07, "C126": -0.07, "C127": 0.34, "sum over the atoms from the gas": 0.39}, "gap_eV": {"r²SCAN+rVV10": 1.84, "HSE06-D3(BJ)": 2.87}, "dipole_e_Å": 2.06}, {"state": "the saddle", "is": "a saddle", "energy_eV": -0.99, "lengths_Å": {"H102–N123": 1.03, "Ru106–O56": 2.54, "O56–H102": 2.81, "Ru106–N123": 2.72, "Ru106–C124": 2.3, "Ru106–C125": 2.16, "Ru106–C126": 2.33, "Ru106–C127": 2.67}, "angles_deg": {"O56–H102–N123": 85, "Ru106–N123–H102": 122, "H102–O56–Ru106": 78, "N123–Ru106–O56": 67, "C124–Ru106–O56": 92, "C125–Ru106–O56": 120, "C126–Ru106–O56": 100, "C127–Ru106–O56": 70}, "imaginary_wavenumber_per_cm": 59, "bonded_neighbours_Å": {"O56": "W73 1.73", "H102": "N123 1.03", "Ru106": "8 C at 2.10 to 2.33", "N123": "H102 1.03, C127 1.35, C124 1.39", "C124": "H128 1.08, N123 1.39, C125 1.41, Ru106 2.30", "C125": "H129 1.08, C124 1.41, C126 1.43, Ru106 2.16", "C126": "H130 1.08, C127 1.40, C125 1.43, Ru106 2.33", "C127": "H131 1.08, N123 1.35, C126 1.40"}, "bader_charges_e": {"O56": -0.94, "H102": 0.54, "Ru106": 0.77, "N123": -1.3, "C124": 0.31, "C125": -0.08, "C126": -0.09, "C127": 0.46}, "gap_eV": {"r²SCAN+rVV10": 0.9, "HSE06-D3(BJ)": 1.79}, "dipole_e_Å": 1.65}, {"state": "the path's end", "is": "a minimum", "energy_eV": -1.14, "lengths_Å": {"H102–N123": 1.02, "Ru106–O56": 2.12, "O56–H102": 3.09, "Ru106–N123": 3.0, "Ru106–C124": 2.39, "Ru106–C125": 2.16, "Ru106–C126": 2.53, "Ru106–C127": 3.03}, "bonded_neighbours_Å": {"O56": "W73 1.75, Ru106 2.12", "H102": "N123 1.02", "Ru106": "8 C at 2.10 to 2.53, O56 2.12", "N123": "H102 1.02, C127 1.34, C124 1.38", "C124": "H128 1.08, N123 1.38, C125 1.41, Ru106 2.39", "C125": "H129 1.08, C124 1.41, C126 1.43, Ru106 2.16", "C126": "H130 1.08, C127 1.40, C125 1.43, Ru106 2.53", "C127": "H131 1.08, N123 1.34, C126 1.40"}, "bader_charges_e": {"O56": -0.97, "H102": 0.53, "Ru106": 0.84, "N123": -1.32, "C124": 0.32, "C125": -0.09, "C126": -0.08, "C127": 0.5}, "gap_eV": {"r²SCAN+rVV10": 0.79, "HSE06-D3(BJ)": 1.5}, "dipole_e_Å": 1.48}, {"state": "the surface after the step", "is": "a minimum", "lengths_Å": {"Ru106–O56": 2.01}, "bonded_neighbours_Å": {"O56": "W73 1.77, Ru106 2.01", "Ru106": "O56 2.01, O100 2.16, C111 2.09, C107 2.09, C108 2.11, C113 2.12, C112 2.13"}, "bader_charges_e": {"O56": -1.01, "Ru106": 0.9}, "gap_eV": {"r²SCAN+rVV10": 0.67, "HSE06-D3(BJ)": 1.47}, "band_edges_from_the_vacuum_eV": {"r²SCAN+rVV10": {"highest_filled": -5.17, "lowest_empty": -4.51}, "HSE06-D3(BJ)": {"highest_filled": -5.85, "lowest_empty": -4.38}}, "dipole_e_Å": 1.06, "other_bonds_since_the_reactants": "O100–Ru106 formed"}, {"state": "the leaving gas", "is": "a molecule of C₄H₅N", "lengths_Å": {"H102–N123": 1.0}, "bonded_neighbours_Å": {"H102": "N123 1.00", "N123": "H102 1.00, C124 1.37, C127 1.37", "C124": "H128 1.08, N123 1.37, C125 1.37", "C125": "H129 1.08, C124 1.37, C126 1.42", "C126": "H130 1.08, C127 1.37, C125 1.42", "C127": "H131 1.08, N123 1.37, C126 1.37"}, "bader_charges_e": {"H102": 0.42, "N123": -1.3, "C124": 0.39, "C125": -0.02, "C126": -0.02, "C127": 0.39}, "homo_lumo_gap_eV": {"r²SCAN+rVV10": 5.09, "HSE06-D3(BJ)": 5.27}}], "vibrations_at_its_top": {"method": "r²SCAN+rVV10, harmonic, with imaginary wavenumbers written as negative", "moving_atoms": "C11H15NO3Ru", "zero_point_energy_less_the_reactants_eV": 0.08, "wavenumbers_per_cm": [3803, 3251, 3247, 3233, 3222, 3222, 3218, 3213, 3209, 3198, 3105, 3090, 3062, 3018, 3004, 1543, 1501, 1496, 1495, 1489, 1465, 1426, 1420, 1395, 1394, 1388, 1380, 1337, 1305, 1293, 1246, 1230, 1212, 1136, 1099, 1098, 1082, 1073, 1059, 1044, 1033, 1021, 992, 938, 931, 925, 915, 898, 891, 878, 873, 868, 859, 854, 836, 832, 810, 805, 796, 779, 635, 631, 604, 589, 573, 564, 470, 431, 424, 367, 357, 332, 304, 281, 280, 275, 264, 255, 234, 233, 202, 195, 165, 130, 116, 91, 74, 65, 56, 51, 35, 28, -66]}, "positions_Å": {"the saddle": "O56 10.02 3.81 16.70; W73 10.11 3.74 14.97; H102 10.51 1.67 18.45; Ru106 9.58 4.88 18.96; C107 10.45 6.57 19.84; C108 10.86 6.53 18.47; C109 12.25 6.41 17.94; C110 13.28 5.95 18.96; C111 9.67 6.64 17.67; C112 8.55 6.73 18.52; C113 9.01 6.68 19.87; H114 11.10 6.53 20.70; H115 12.55 7.38 17.52; H116 12.23 5.71 17.10; H117 14.26 5.84 18.49; H118 13.00 4.99 19.39; H119 13.39 6.67 19.78; H120 9.63 6.58 16.59; H121 7.52 6.79 18.19; H122 8.40 6.74 20.76; N123 9.90 2.18 19.10; C124 10.36 3.03 20.10; C125 9.23 3.64 20.70; C126 8.12 3.30 19.86; C127 8.59 2.40 18.90; H128 11.37 2.95 20.46; H129 9.21 4.16 21.64; H130 7.09 3.59 20.00; H131 8.07 1.95 18.06", "the surface after the step": "O56 9.79 3.79 16.54; W73 10.11 3.67 14.80; O100 7.18 4.44 16.71; Ru106 8.90 4.96 17.90; C107 9.75 4.97 19.81; C108 10.54 5.78 18.95; C109 11.98 5.60 18.56; C110 12.47 4.16 18.62; C111 9.67 6.82 18.45; C112 8.37 6.67 19.05; C113 8.42 5.52 19.89; H114 10.07 4.06 20.30; H115 12.59 6.24 19.21; H116 12.11 6.01 17.55; H117 13.51 4.11 18.29; H118 11.87 3.51 17.98; H119 12.43 3.77 19.63; H120 9.95 7.58 17.74; H121 7.51 7.29 18.85; H122 7.59 5.11 20.44"}}, {"sort": "a reaction in which the face's O–H bond parts", "equation": "Ru(EtCp)(NC₄H₄) → RuC₁₁H₁₃N(H)*, with what it took from the face in brackets", "reacting_bonds": {"where_the_path's_search_began": "as in a pose that reacted while it was relaxed", "bonds_to_form": ["N123–H98"], "bonds_to_break": ["O97–H98"]}, "outcome": "No barrier was found along this path. DFT followed it downhill to the reacted state. It starts 0.87 eV below the reactants apart, with the gas's nearest atom 2.0 Å from one of the surface's.", "values": [{"quantity": "reaction energy with all the products on the surface, from the reactants apart", "eV": {"r²SCAN+rVV10": -1.55, "HSE06-D3(BJ)": -1.77, "optB88-vdW": -1.73, "rev-vdW-DF2": -1.41, "ωB97M-V": -1.54}, "agreement": "The slab's 5 methods with dispersion agree on the sign, and span 0.36 eV, or 23% of r²SCAN+rVV10's value."}], "notes": ["HSE06-D3(BJ)'s values are less sure, since the program warned of the surface before the step and the path's end (dispersion reference change)."], "states": [{"state": "the path's end", "is": "a minimum", "energy_eV": -1.56, "lengths_Å": {"N123–H98": 1.05, "O97–H98": 1.62}, "bonded_neighbours_Å": {"O97": "W37 1.79", "H98": "N123 1.05", "N123": "H98 1.05, C127 1.39, C124 1.39, Ru106 2.13"}, "bader_charges_e": {"O97": -1.07, "H98": 0.57, "N123": -1.26, "sum over the atoms from the gas": 0.35}, "gap_eV": {"r²SCAN+rVV10": 1.39, "HSE06-D3(BJ)": 2.4}, "dipole_e_Å": 1.52}]}, {"sort": "exchange of its EtCp with the face's O–H", "equation": "O–H* + Ru(EtCp)(NC₄H₄) → O–Ru(NC₄H₄)* + EtCpH", "reacting_bonds": {"where_the_path's_search_began": "at an OH bonded to one W, with that group's own hydrogen", "bonds_to_form": ["H102–C111", "Ru106–O56"], "bonds_to_break": ["O56–H102"], "bonds_free_to_break_or_stay": ["Ru106–C107", "Ru106–C108", "Ru106–C111", "Ru106–C112", "Ru106–C113"]}, "outcome": "Two saddles were found on the path. Another proposed path has a saddle 0.38 eV lower in r²SCAN+rVV10, but was passed over, as its product was poorer or its other stages higher or not found.", "doubts": ["Some of these results are doubtful; see the notes after them."], "values": [{"quantity": "barrier, from the bound molecule to the highest saddle", "eV": {"r²SCAN+rVV10": 1.55, "HSE06-D3(BJ)": 1.61, "optB88-vdW": 1.42, "rev-vdW-DF2": 1.49}, "agreement": "The slab's 4 methods with dispersion span 0.19 eV, or 12% of r²SCAN+rVV10's value."}, {"quantity": "energy of the highest saddle, from the reactants apart", "eV": {"r²SCAN+rVV10": 0.02, "HSE06-D3(BJ)": 0.02, "optB88-vdW": -0.2, "rev-vdW-DF2": 0.16}, "agreement": "The slab's 4 methods with dispersion disagree on the sign, and span 0.36 eV."}, {"quantity": "reaction energy with all the products on the surface, from the reactants apart", "eV": {"r²SCAN+rVV10": -0.31, "HSE06-D3(BJ)": -0.22, "optB88-vdW": -0.54, "rev-vdW-DF2": -0.16}, "agreement": "The slab's 4 methods with dispersion agree on the sign, and span 0.38 eV, or 123% of r²SCAN+rVV10's value."}, {"quantity": "reaction energy with the by-product in the gas, from the reactants apart"}, {"quantity": "desorption energy of the by-product, which includes the surface's relaxation afterwards, with no barrier searched for", "eV": {"r²SCAN+rVV10": 1.45, "HSE06-D3(BJ)": 1.32, "optB88-vdW": 1.45, "rev-vdW-DF2": 1.3}, "agreement": "The slab's 4 methods with dispersion agree on the sign, and span 0.15 eV, or 10% of r²SCAN+rVV10's value."}], "notes": ["HSE06-D3(BJ)'s values are less sure, since the program warned of the surface before the step, the path's start, saddle 1, saddle 2, the path's end and the surface after the step (dispersion reference change)."], "states": [{"state": "saddle 2", "is": "a saddle", "energy_eV": 0.02, "lengths_Å": {"H102–C111": 1.1, "Ru106–O56": 2.91, "O56–H102": 2.17, "Ru106–C107": 2.19, "Ru106–C108": 2.24, "Ru106–C111": 2.47, "Ru106–C112": 2.18, "Ru106–C113": 2.17}, "angles_deg": {"O56–H102–C111": 144, "Ru106–C111–H102": 86, "H102–O56–Ru106": 60, "C107–Ru106–O56": 127, "C108–Ru106–O56": 92, "C111–Ru106–O56": 70, "C112–Ru106–O56": 88, "C113–Ru106–O56": 125}, "imaginary_wavenumber_per_cm": 27, "bonded_neighbours_Å": {"O56": "W73 1.73", "H102": "C111 1.10", "Ru106": "9 C at 2.09 to 2.47, N123 2.22", "C107": "H114 1.08, C108 1.40, C113 1.43, Ru106 2.19", "C108": "C107 1.40, C109 1.49, C111 1.51, Ru106 2.24", "C111": "H102 1.10, H120 1.10, C112 1.50, C108 1.51, Ru106 2.47", "C112": "H121 1.08, C113 1.40, C111 1.50, Ru106 2.18", "C113": "H122 1.08, C112 1.40, C107 1.43, Ru106 2.17"}, "bader_charges_e": {"O56": -0.95, "H102": 0.09, "Ru106": 0.83, "C107": -0.09, "C108": -0.1, "C111": -0.03, "C112": -0.1, "C113": -0.07}, "gap_eV": {"r²SCAN+rVV10": 1.8, "HSE06-D3(BJ)": 2.86}, "dipole_e_Å": 1.76}, {"state": "the path's end", "is": "a minimum", "energy_eV": -0.31, "lengths_Å": {"H102–C111": 1.08, "Ru106–O56": 2.15, "O56–H102": 2.3, "Ru106–C107": 2.17, "Ru106–C108": 2.28, "Ru106–C111": 2.74, "Ru106–C112": 2.25, "Ru106–C113": 2.16}, "bonded_neighbours_Å": {"O56": "W73 1.77, Ru106 2.15", "H102": "C111 1.08", "Ru106": "8 C at 2.14 to 2.28, O56 2.15, N123 2.23", "C107": "H114 1.08, C108 1.41, C113 1.44, Ru106 2.17", "C108": "C107 1.41, C109 1.50, C111 1.51, Ru106 2.28", "C111": "H102 1.08, H120 1.10, C112 1.51, C108 1.51", "C112": "H121 1.08, C113 1.41, C111 1.51, Ru106 2.25", "C113": "H122 1.08, C112 1.41, C107 1.44, Ru106 2.16"}, "bader_charges_e": {"O56": -0.99, "H102": 0.02, "Ru106": 0.94, "C107": -0.1, "C108": -0.09, "C111": 0.07, "C112": -0.08, "C113": -0.09}, "gap_eV": {"r²SCAN+rVV10": 1.44, "HSE06-D3(BJ)": 2.24}, "dipole_e_Å": 1.67}, {"state": "the surface after the step", "is": "a minimum", "lengths_Å": {"Ru106–O56": 2.02}, "bonded_neighbours_Å": {"O56": "W73 1.77, Ru106 2.02", "Ru106": "O56 2.02, O100 2.10, C127 2.06, C124 2.06, C125 2.13, C126 2.13, N123 2.11"}, "bader_charges_e": {"O56": -1.0, "Ru106": 0.97}, "gap_eV": {"r²SCAN+rVV10": 0.8, "HSE06-D3(BJ)": 1.65}, "band_edges_from_the_vacuum_eV": {"r²SCAN+rVV10": {"highest_filled": -5.47, "lowest_empty": -4.67}, "HSE06-D3(BJ)": {"highest_filled": -6.18, "lowest_empty": -4.52}}, "dipole_e_Å": 0.93, "other_bonds_since_the_reactants": "O100–Ru106 formed"}], "notes_on_the_results": {"doubts": ["Another proposed path, which might be lower, came to nothing in DFT. The path has a hump, at which no saddle was found."]}}], "other_sorts_that_were_searched": [{"sort": "scission of one of its C–H bonds", "equation": "Ru(EtCp)(NC₄H₄) → C₁₁H₁₂NRu* + H*, by C–H scission", "outcome": "The potential ranked it behind those above, so DFT didn't follow it."}, {"sort": "scission of its Ru–EtCp bond", "equation": "Ru(EtCp)(NC₄H₄) → Ru(NC₄H₄)* + EtCp*", "outcome": "The potential ranked it behind those above, so DFT didn't follow it."}], "rates": {"about": "Rates are by transition-state theory, from each named method's energies on r²SCAN+rVV10's structures, with a value for each temperature. The spread is the range of the methods' logarithms. rev-vdW-DF2 and optB88-vdW are close kin, so their agreement shows little. Gases are ideal, with their translation, rigid rotation, symmetry number and spin. Calculated vibrations are r²SCAN+rVV10's harmonic ones, of the whole molecule and of the surface's light atoms that it engages. A small imaginary one counts as real, and any under 50 cm⁻¹ is raised to that. Every site is taken to cover 0.2 nm², to match the calculated one, to ignore its neighbours and to trap each molecule that strikes it while it's empty. Desorption follows from that by detailed balance. “At once” marks a constant over kT/h, about 10¹³ s⁻¹, where this theory fails and no spread is given. A reaction's rate is how fast an unreacted site is converted for good, if that were its only reaction. A product can fall back until its by-product leaves, or until a further step uses it up, which is assumed to take a second. Only the time that a site spends unreacted is counted, so a rate can exceed that step's. A reaction with no barrier, whose product lies below the bound molecule, is taken straight from the gas, with no wait as that molecule, so its rate is an upper limit. The rate includes the wait for a molecule, so it can't exceed the collisions, and methods that all reach that limit may still differ on the barrier. Tunnelling, other conformers and a weakly bound molecule's free gliding are left out, so the spread isn't the whole error. These are single steps on an ideal face, and not rates of growth.", "celsius": [150, 250, 350, 450], "gas_pressure_Pa": 10, "log10_collisions_with_a_site_per_second": [4.2, 4.2, 4.1, 4.1], "the_whole_molecule": {"vibrations": "calculated", "entropy_of_adsorption_J_per_mol_K_at_250_C_and_1_bar": -207, "desorption": {"log10_prefactor_per_second_at_250_C": 18.7, "arrhenius_activation_energy_eV_at_250_C": {"r²SCAN+rVV10": 1.4, "rev-vdW-DF2": 1.2, "optB88-vdW": 1.49, "HSE06-D3(BJ)": 1.46}, "log10_rate_constant_per_second": {"r²SCAN+rVV10": [2.1, 5.3, 7.4, 9.0], "rev-vdW-DF2": [4.5, 7.2, 9.1, 10.4], "optB88-vdW": [1.0, 4.4, 6.7, 8.3], "HSE06-D3(BJ)": [1.3, 4.6, 6.9, 8.5], "spread": [3.5, 2.8, 2.4, 2.1]}}, "log10_share_of_sites_taken_if_it_did_not_react": {"r²SCAN+rVV10": [0.0, -1.2, -3.3, -4.9], "rev-vdW-DF2": [-0.5, -3.1, -4.9, -6.3], "optB88-vdW": [0.0, -0.4, -2.6, -4.2], "HSE06-D3(BJ)": [0.0, -0.6, -2.8, -4.4], "spread": [0.5, 2.7, 2.3, 2.1]}}, "reactions": [{"equation": "O–H* + Ru(EtCp)(NC₄H₄) → O–Ru(EtCp)* + pyrrole", "vibrations": "calculated", "over_its_transition_state_from_the_bound_molecule": {"log10_prefactor_per_second_at_250_C": 13.2, "arrhenius_activation_energy_eV_at_250_C": {"r²SCAN+rVV10": 0.57, "rev-vdW-DF2": 0.48, "optB88-vdW": 0.42, "HSE06-D3(BJ)": 0.54}, "log10_rate_constant_per_second": {"r²SCAN+rVV10": [6.4, 7.7, 8.6, 9.2], "rev-vdW-DF2": [7.4, 8.5, 9.3, 9.8], "optB88-vdW": [8.1, 9.1, 9.7, 10.2], "HSE06-D3(BJ)": [6.7, 8.0, 8.8, 9.4], "spread": [1.7, 1.4, 1.1, 1.0]}}, "log10_reverse_rate_constant_per_second": {"r²SCAN+rVV10": [10.9, 11.2, 11.4, 11.6], "rev-vdW-DF2": [10.8, 11.2, 11.4, 11.6], "optB88-vdW": [10.5, 10.9, 11.2, 11.4], "HSE06-D3(BJ)": [11.6, 11.8, 11.9, 12.0], "spread": [1.1, 0.9, 0.7, 0.6]}, "desorption_of_its_by_product": {"log10_prefactor_per_second_at_250_C": 17.7, "arrhenius_activation_energy_eV_at_250_C": {"r²SCAN+rVV10": 0.78, "rev-vdW-DF2": 0.7, "optB88-vdW": 0.81, "HSE06-D3(BJ)": 0.72}, "log10_rate_constant_per_second": {"r²SCAN+rVV10": [8.3, 10.1, 11.3, 12.2], "rev-vdW-DF2": [9.3, 11.0, 12.0, 12.8], "optB88-vdW": [8.1, 9.9, 11.1, 12.0], "HSE06-D3(BJ)": [9.0, 10.7, 11.8, 12.6], "spread": [1.2, 1.1, 0.9, 0.8]}}, "log10_chance_that_a_colliding_molecule_reacts_before_it_leaves": {"r²SCAN+rVV10": [0.0, 0.0, -0.1, -0.2], "rev-vdW-DF2": [0.0, -0.1, -0.3, -0.7], "optB88-vdW": [0.0, 0.0, 0.0, 0.0], "HSE06-D3(BJ)": [0.0, 0.0, 0.0, -0.1], "spread": [0.0, 0.1, 0.3, 0.7]}, "log10_rate_per_site_per_second_if_it_were_the_only_reaction": {"r²SCAN+rVV10": [3.7, 4.1, 4.0, 3.8], "rev-vdW-DF2": [4.2, 4.1, 3.9, 3.4], "optB88-vdW": [4.2, 4.2, 4.1, 4.1], "HSE06-D3(BJ)": [3.9, 4.2, 4.1, 4.0], "spread": [0.5, 0.1, 0.2, 0.7]}}, {"equation": "Ru(EtCp)(NC₄H₄) → RuC₁₁H₁₃N(H)*, with what it took from the face in brackets", "note": "No barrier was found on the path to its product. By r²SCAN+rVV10 at 150 °C its product mostly falls back, so its rate rests on the assumed further step, and would be higher if that is quicker.", "vibrations": "calculated", "log10_rate_per_site_per_second_if_it_were_the_only_reaction": {"r²SCAN+rVV10": [2.7, -0.6, -2.8, -4.4], "rev-vdW-DF2": [1.0, -2.0, -4.0, -5.4], "optB88-vdW": [4.1, 1.1, -1.5, -3.3], "HSE06-D3(BJ)": [4.2, 1.5, -1.1, -3.0], "spread": [3.2, 3.5, 2.9, 2.4]}}, {"equation": "O–H* + Ru(EtCp)(NC₄H₄) → O–Ru(NC₄H₄)* + EtCpH", "vibrations": "calculated", "over_its_transition_state_from_the_bound_molecule": {"log10_prefactor_per_second_at_250_C": 13.2, "log10_rate_constant_per_second": {"r²SCAN+rVV10": [-5.1, -1.6, 0.8, 2.5], "rev-vdW-DF2": [-4.3, -1.0, 1.3, 2.9], "optB88-vdW": [-3.5, -0.3, 1.9, 3.4], "HSE06-D3(BJ)": [-5.8, -2.2, 0.3, 2.0], "spread": [2.3, 1.9, 1.6, 1.4]}}, "log10_rate_per_site_per_second_if_it_were_the_only_reaction": {"r²SCAN+rVV10": [-11.1, -6.5, -4.8, -3.6], "rev-vdW-DF2": [-9.3, -6.6, -4.9, -3.8], "optB88-vdW": [-9.6, -4.5, -3.0, -2.0], "HSE06-D3(BJ)": [-11.5, -6.3, -4.5, -3.4], "spread": [2.2, 2.1, 1.9, 1.8]}}]}, "notes_on_the_results": {"doubts": ["D3's coefficients for W switch near these structures, by a step of about 0.13 eV for each such atom, so HSE06-D3(BJ)'s values are less sure."]}, "run_times": ["placing of the adsorbate's starts, by geometry alone: 6 s on 4 vCPUs (Intel Xeon).", "relaxations with a learned potential, and not DFT, 2 runs (131 atoms): 3 to 55 s each on one shared H100.", "anneals by molecular dynamics, and relaxations with a learned potential, and not DFT, 4 runs (114 to 131 atoms): 16 to 50 s each on one shared H100.", "search for poses with the learned potential PET-MAD-S 1.6.0 and D3 (131 atoms): 1,506 s on 16 vCPUs (AMD EPYC).", "r²SCAN+rVV10 relaxation, with the learned potential PET-MAD choosing the steps, 16 runs (105 to 131 atoms): 43 to 589 s each on 16 vCPUs (AMD EPYC, Intel Xeon).", "r²SCAN+rVV10 single point, with a search for lower electronic states, 20 runs (105 to 131 atoms): 86 to 983 s each on 16 vCPUs (AMD EPYC, Intel Xeon).", "r²SCAN+rVV10 relaxation of a molecule in the DFT code, with the learned potential PET-MAD choosing the steps (26 atoms): 90 s on 16 vCPUs (AMD EPYC).", "r²SCAN+rVV10 single point of a molecule in the DFT code, with a search for lower electronic states (26 atoms): 61 s on 16 vCPUs (Intel Xeon).", "search for the step's paths with the learned potential PET-MAD and D3(BJ), 4 runs (131 atoms): 3,498 to 16,617 s each on 32 vCPUs (AMD EPYC, Intel Xeon).", "first guesses at the step's saddles with the learned potential PET-MAD and D3(BJ), 4 runs (131 atoms): 336 to 620 s each on 16 vCPUs (AMD EPYC, Intel Xeon).", "searches for saddles and their ends with a learned potential, and not DFT, 12 runs (131 atoms): 26 to 679 s each on one shared H100.", "turning groups about their bonds, with no energies, 4 runs: 2 to 4 s each on 4 vCPUs (AMD EPYC).", "checks of the proposed structures with the learned potential PET-MAD and D3(BJ), 4 runs (131 atoms): 326 to 735 s each on 8 vCPUs (AMD EPYC, Intel Xeon).", "r²SCAN+rVV10 search for saddles and their ends in the DFT code, with the learned potential PET-MAD choosing the steps, 3 runs (131 atoms): 317 to 23,126 s each on 32 vCPUs (AMD EPYC, Intel Xeon).", "r²SCAN+rVV10 relaxation of a molecule in the DFT code, with the learned potential PET-MAD choosing the steps, 2 runs (10 to 17 atoms): 40 to 125 s each on 8 vCPUs (AMD EPYC, Intel Xeon).", "r²SCAN+rVV10 single point of a molecule in the DFT code, with a search for lower electronic states, 2 runs (10 to 17 atoms): 37 to 195 s each on 8 vCPUs (AMD EPYC, Intel Xeon).", "rev-vdW-DF2 single point of a molecule in the DFT code, with a search for lower electronic states (26 atoms): 41 s on 16 vCPUs (Intel Xeon).", "optB88-vdW single point of a molecule in the DFT code, with a search for lower electronic states (26 atoms): 53 s on 16 vCPUs (Intel Xeon).", "HSE06-D3(BJ) single point of a molecule in the DFT code, with a search for lower electronic states (26 atoms): 43 s on 16 vCPUs (AMD EPYC).", "rev-vdW-DF2 single point of a molecule in the DFT code, with a search for lower electronic states, 2 runs (10 to 17 atoms): 46 to 88 s each on 8 vCPUs (Intel Xeon).", "optB88-vdW single point of a molecule in the DFT code, with a search for lower electronic states, 2 runs (10 to 17 atoms): 48 to 81 s each on 8 vCPUs (Intel Xeon).", "HSE06-D3(BJ) single point of a molecule in the DFT code, with a search for lower electronic states, 2 runs (10 to 17 atoms): 61 to 88 s each on 8 vCPUs (Intel Xeon).", "rev-vdW-DF2 single point, with a search for lower electronic states, 3 runs (105 to 131 atoms): 56 to 192 s each on 16 vCPUs (AMD EPYC, Intel Xeon).", "optB88-vdW single point, with a search for lower electronic states, 3 runs (105 to 131 atoms): 63 to 273 s each on 16 vCPUs (AMD EPYC, Intel Xeon).", "HSE06-D3(BJ) single point, with a search for lower electronic states (105 atoms): 19 s on one H200.", "rev-vdW-DF2 single points on 4 structures in the DFT code, with a search for lower electronic states (131 atoms): 666 s on 16 vCPUs (Intel Xeon).", "optB88-vdW single points on 4 structures in the DFT code, with a search for lower electronic states (131 atoms): 291 s on 16 vCPUs (AMD EPYC).", "HSE06-D3(BJ) single points on 4 structures in the DFT code, with a search for lower electronic states (131 atoms): 1,675 s on 16 vCPUs (AMD EPYC).", "rev-vdW-DF2 single points on 5 structures in the DFT code, with a search for lower electronic states (131 atoms): 973 s on 16 vCPUs (Intel Xeon).", "optB88-vdW single points on 5 structures in the DFT code, with a search for lower electronic states (131 atoms): 296 s on 16 vCPUs (AMD EPYC).", "HSE06-D3(BJ) single points on 5 structures in the DFT code, with a search for lower electronic states (131 atoms): 2,113 s on 16 vCPUs (AMD EPYC).", "ωB97M-V single point of a molecule in the DFT code, with a search for lower electronic states (26 atoms): 152 s on 16 vCPUs (AMD EPYC).", "ωB97M-V single point, with a search for lower electronic states (105 atoms): 59 s on one H200.", "HSE06-D3(BJ) single point, with a search for lower electronic states, 2 runs (131 atoms): 478 to 1,295 s each on 16 vCPUs (AMD EPYC, Intel Xeon).", "a run of the DFT code that needed more memory (131 atoms): 5,379 s on 16 vCPUs (Intel Xeon).", "ωB97M-V single point, with a search for lower electronic states (131 atoms): 1,281 s on 32 vCPUs (AMD EPYC).", "r²SCAN+rVV10 force constants by finite differences in the DFT code, 35 runs (26 to 131 atoms): 162 to 2,055 s each on 16 vCPUs (AMD EPYC, Intel Xeon).", "r²SCAN+rVV10 force constants by finite differences in the DFT code, 2 runs (10 to 17 atoms): 643 to 1,472 s each on 8 vCPUs (AMD EPYC, Intel Xeon).", "r²SCAN+rVV10 search for saddles and their ends in the DFT code, with the learned potential PET-MAD choosing the steps (131 atoms): 619 s on 16 vCPUs (AMD EPYC)."]}